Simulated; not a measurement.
{"formula": "CdS", "space_group": "R3m", "property": "Seebeck coefficient against doping and temperature", "of": {"carriers": "holes"}, "method": {"name": "Boltzmann equation at a constant relaxation time, on r²SCAN's bands with spin–orbit coupling and without rVV10", "program": "The DFT code and BoltzTraP2 26.3.1", "known_error": "In our only tests with gaps over 1 eV in r²SCAN, on three oxides and TiCoSb, whose gaps reach 2.2 eV, it fell short of all 14 measured coefficients, typically by a third. Our checks add no k-points between the lines that a note describes, so a value can occasionally be off by several times what they show, above all where many bands cross near an edge, as in a supercell."}, "notes": ["Each mass is that of one parabolic band with as many holes and the same conductivity or Seebeck coefficient.", "The values without an axis are for grains of all orientations side by side.", "While one sign of carrier conducts, the coefficient depends on how the relaxation time changes with energy, and not on its length. The second set of values has scattering in proportion to the density of states, which in doped crystals missed measurements by more, nearly always falling short, and sometimes had the wrong sign.", "Doping only moves the Fermi level in the static crystal's bands, which is crude at 10²¹ per cm³. Phonon drag and polarons are left out, and whether the crystal can be so doped or so heated isn't calculated.", "The remaining notes are on the crystal's structure and ground state.", "The gap in r²SCAN+rVV10 is typically 20 to 30% too narrow, by our tests."], "caution": "Some of these results are doubtful; see the notes after them.", "values": {"net_doping_per_cm3": [1e+18, 1e+19, 1e+20, 1e+21], "seebeck_coefficient_microvolt_per_K": {"300 K": [586, 389, 205, 66], "600 K": [684, 486, 291, 119], "900 K": [738, 540, 343, 160]}, "seebeck_coefficient_with_scattering_by_density_of_states_microvolt_per_K": {"300 K": [510, 315, 147, 41], "600 K": [622, 425, 235, 81], "900 K": [678, 482, 288, 114]}, "seebeck_coefficient_by_axis_microvolt_per_K": {"a": {"300 K": [582, 386, 203, 67], "600 K": [685, 487, 292, 121], "900 K": [741, 542, 346, 164]}, "c": {"300 K": [594, 397, 210, 63], "600 K": [683, 485, 289, 112], "900 K": [732, 534, 337, 151]}}, "conductivity_over_relaxation_time_1e18_per_ohm_m_s": {"300 K": [0.024, 0.24, 2.4, 23], "600 K": [0.023, 0.23, 2.3, 22], "900 K": [0.022, 0.22, 2.2, 22]}, "conductivity_over_relaxation_time_by_axis_1e18_per_ohm_m_s": {"a": {"300 K": [0.025, 0.25, 2.5, 24], "600 K": [0.024, 0.24, 2.4, 24], "900 K": [0.024, 0.24, 2.4, 23]}, "c": {"300 K": [0.02, 0.21, 2.1, 21], "600 K": [0.021, 0.21, 2.1, 20], "900 K": [0.02, 0.2, 2.0, 18]}}, "undoped_seebeck_coefficient_microvolt_per_K": {"900 K": -646}, "undoped_seebeck_coefficient_with_scattering_by_density_of_states_microvolt_per_K": {"900 K": -880}, "undoped_seebeck_coefficient_by_axis_microvolt_per_K": {"a": {"900 K": -627}, "c": {"900 K": -685}}, "undoped_conductivity_over_relaxation_time_1e18_per_ohm_m_s": {"900 K": 0.00032}, "undoped_conductivity_over_relaxation_time_by_axis_1e18_per_ohm_m_s": {"a": {"900 K": 0.00032}, "c": {"900 K": 0.00032}}, "undoped_carriers_of_each_sign_per_cm3": {"900 K": 1900000000000000.0}, "fermi_level_below_the_valence_band_top_eV": {"300 K": [-0.1, -0.04, 0.03, 0.17], "600 K": [-0.27, -0.15, -0.02, 0.16], "900 K": [-0.46, -0.28, -0.1, 0.13]}, "conductivity_mass_in_electron_masses": {"300 K": [1.2, 1.2, 1.2, 1.2], "600 K": [1.2, 1.2, 1.2, 1.3], "900 K": [1.3, 1.3, 1.3, 1.3]}, "seebeck_mass_in_electron_masses": {"300 K": [2.0, 2.1, 2.2, 2.2], "600 K": [2.2, 2.2, 2.2, 2.2], "900 K": [2.2, 2.2, 2.2, 2.2]}, "highest_power_factor_over_relaxation_time_1e10_W_per_m_K2_s": {"300 K": 12, "600 K": 32, "900 K": 55}, "doping_at_that_power_factor_per_cm3": {"300 K": 3e+20, "600 K": 7e+20, "900 K": 1e+21}, "seebeck_coefficient_at_that_power_factor_microvolt_per_K": {"300 K": 126, "600 K": 139, "900 K": 160}, "gap_of_these_bands_eV": 1.6}, "structure": {"cell": {"a": 4.14, "c": 40.48}, "sites": [["Cd", "3a", 0, 0, 0], ["Cd", "3a", 0, 0, 0.1667], ["Cd", "3a", 0, 0, 0.4167], ["Cd", "3a", 0, 0, 0.5833], ["S", "3a", 0, 0, 0.0626], ["S", "3a", 0, 0, 0.2293], ["S", "3a", 0, 0, 0.4794], ["S", "3a", 0, 0, 0.646]], "relaxed_in": "r²SCAN+rVV10", "starting_structure": "a calculated one from the Alexandria database"}, "ground_state": {"method": "r²SCAN+rVV10", "program": "dft", "energy_above_hull_meV_per_atom": 0, "magnetic_order": "none"}, "notes_on_the_results": {"notes": ["The bands have a gap of 1.60 eV, against a gap of 1.62 eV without spin–orbit coupling.", "The sums count the calculated bands' states within 1.2 eV of the band edges, with BoltzTraP2's limit on the Fermi function's argument (fd._FD_XMAX) set to 60. For the second set, our script finds the mean squared velocity at each energy in bins of 0.005 meV, on up to eight randomly shifted k-meshes.", "BoltzTraP2 interpolated the bands from 683 k-points that symmetry leaves distinct, and misses further points near the edges by about 1 meV. The crystal's lattice planes lie up to 13.5 Å apart, so each k-point near a band edge was put on a line of 16 across the zone, at right angles to those planes. As a check, the sums were repeated with lines of half as many, and with a Fourier series that is smoother from one line to the next, each time with other random shifts. That changes the given tables of Seebeck coefficients and conductivities by 3% or less, with a coefficient's size taken as at least 86 μV/K and at most 500.", "The undoped values hang on the gap, and the coefficient above all on the assumption that electrons and holes have the same relaxation time. At 900 K they hold only for a perfect crystal, since a real one's defects can outnumber so few carriers. At 300 and 600 K so few carriers cross the gap that they aren't given.", "The highest power factor is sought among the dopings of 10¹⁷ to 10²¹ per cm³ that give the coefficient the carriers' own sign, and leave the Fermi level within 0.5 eV of the gap. At 900 K it is still rising at one of those limits."]}, "run_times": {"this_property": ["r²SCAN single point, 2 runs (8 atoms): 9 s (64 k-points) and 14 s (196 k-points) on 4 vCPUs (AMD EPYC).", "r²SCAN single point with band energies, 2 runs (8 atoms, 64 k-points): 7 s (bands at 3 k-points) and 13 s (bands at 41 k-points) on 4 vCPUs (AMD EPYC).", "r²SCAN+SOC single point with band energies, 3 runs (8 atoms, 64 k-points): from 9 s (bands at 34 k-points) to 16 s (bands at 56 k-points) on 16 vCPUs (AMD EPYC), summing to 36 s.", "r²SCAN+SOC single point with band energies (8 atoms, 64 k-points, bands at 3 k-points): 21 s on 4 vCPUs (Intel Xeon).", "r²SCAN+SOC single point with band energies, 3 runs (8 atoms, 64 k-points): from 4.9 min to 8.0 min (both of those: bands at 197 k-points) on 4 vCPUs (Intel Xeon), summing to 18 min.", "BoltzTraP2, band interpolation and Boltzmann transport, 3 runs (8 atoms, 24 bands): from 38 s (683 irreducible k-points) to 48 s (351 irreducible k-points) on 4 vCPUs (AMD EPYC), summing to 2.1 min.", "Together these used 95 vCPU-minutes."]}}